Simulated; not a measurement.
{"formula": "Cs2LiTlCl6", "space_group": "Fm-3m", "property": "relaxed structure and formation energy", "method": {"name": "r²SCAN+rVV10", "program": "dft"}, "notes": ["A learned potential took the relaxation's first steps, and DFT finished it. No distortion of lower symmetry was looked for, except any that an order of spins or orbitals brings, so the crystal may be unstable against one.", "The values with spin–orbit coupling rest on a further run, with no atom moved. All the others leave it out.", "The hull is built from a list of measured and predicted phases of these elements, in the same method. Most of those were relaxed by a learned potential and then loosely by DFT, which in a few left the potential's cell as it was.", "Without spin–orbit coupling, which lowers free atoms of Tl, Pb, Bi and Po, the cohesive energy is too high.", "The formation energy is relative to bcc Cs, bcc Li, hcp Tl and Cl₂ molecules.", "The relaxed crystal is itself among the listed phases, one from the Materials Project.", "The gap of a halide in r²SCAN+rVV10 is typically 25 to 35% too narrow, by our tests."], "values": {"formation_energy_eV_per_atom": -1.823, "energy_above_hull_meV_per_atom": 0, "cohesive_energy_eV_per_atom": 3.16, "band_gap_eV": 2.06, "gap_is_direct": true, "least_direct_gap_eV": 2.06, "density_g_per_cm3": 4.16, "volume_Å3_per_atom": 27.55, "magnetic_order": "none", "formation_energy_with_spin_orbit_eV_per_atom": -1.814, "band_gap_with_spin_orbit_eV": 2.05, "least_direct_gap_with_spin_orbit_eV": 2.05, "dimensions_of_bonding": 3, "is_polar": false, "nearest_neighbours_Å": {"Li–Cl": 2.57, "Tl–Cl": 2.59, "Cs–Cl": 3.65}, "neighbours": {"Cs": "12 Cl at 3.65 Å [CsCl₁₂ cuboctahedron]", "Li": "6 Cl at 2.57 Å [LiCl₆ octahedron]", "Tl": "6 Cl at 2.59 Å [TlCl₆ octahedron]", "Cl": "1 Li at 2.57 Å, 1 Tl at 2.59 Å and 4 Cs at 3.65 Å"}, "lowest_mixture_of_other_formulas": [{"formula": "Cs2TlCl5", "space_group": "Pnma", "share_of_atoms": 0.8, "formation_energy_eV_per_atom": -1.739, "structure_is_from": "the Materials Project"}, {"formula": "LiCl", "space_group": "Fm-3m", "share_of_atoms": 0.2, "formation_energy_eV_per_atom": -2.126, "structure_is_from": "the Materials Project"}], "energy_above_that_mixture_meV_per_atom": -6}, "structure": {"cell": {"a": 10.329}, "sites": [["Cs", "8c", 0.25, 0.25, 0.25], ["Li", "4a", 0, 0, 0], ["Tl", "4b", 0.5, 0.5, 0.5], ["Cl", "24e", 0.2488, 0, 0]], "relaxed_in": "r²SCAN+rVV10", "before_relaxation": {"source": "a calculated one from the Materials Project", "space_group": "Fm-3m", "cell": {"a": 10.602}, "sites": [["Cs", "8c", 0.25, 0.25, 0.25], ["Li", "4a", 0, 0, 0], ["Tl", "4b", 0.5, 0.5, 0.5], ["Cl", "24e", 0.2509, 0, 0]]}}, "notes_on_the_results": {"notes": ["Through its 6 Cl, Li shares corners with 6 Tl. Through its 6 Cl, Tl shares corners with 6 Li. That count leaves out Cs.", "Another structure of this formula, one built by analogy with a form of Cs₂LiInCl₆, in space group R-3m, lies 2 meV per atom below the crystal, which counts as a tie, and has nearly the same volume.", "No moments survive from a start with parallel spins.", "The band gap is direct, at Γ."], "on_the_method": {"known_error": "On compounds with a large volume per atom in our tests, it missed measured formation enthalpies by 0.06 eV per atom and volumes by 1.7% on average. Its competing phases and elements may have used any of our builds. Put on one zero, their energies agreed within 0.13 meV per atom in nine of ten, but about one magnetic run in fifty ended in another state."}}, "run_times": {"relaxation_and_ground_state": ["r²SCAN+rVV10 single point, 3 runs (10 atoms): from 6 s (3×3×3 k-mesh) to 8 s (3×3×3 k-mesh, spin-polarised) on 4 vCPUs (AMD EPYC), summing to 21 s.", "r²SCAN+rVV10 relaxation (10 atoms, 3×3×3 k-mesh, 5 steps): 8 s on 4 vCPUs (AMD EPYC).", "r²SCAN+rVV10 single point with band energies, 2 runs (10 atoms, 4×4×4 k-mesh): 7 s (bands at 2 k-points) and 8 s (bands at 20 k-points) on 4 vCPUs (AMD EPYC).", "r²SCAN+rVV10+SOC single point with band energies (10 atoms, 3×3×3 k-mesh, bands at 7 k-points): 6 s on 16 vCPUs (AMD EPYC).", "Together these used 4.5 vCPU-minutes."]}}